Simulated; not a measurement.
{"formula": "ErMoO4Cl", "space_group": "C2/m", "property": "relaxed structure and formation energy", "method": {"name": "r²SCAN", "program": "our DFT code", "known_error": "On compounds of trivalent lanthanides with 4f in the core in our tests, it missed measured volumes by 1.5% and five formation enthalpies by 0.1 eV per atom on average. Its competing phases and elements may have used one too. Put on one zero, their energies agreed within 0.13 meV per atom in nine of ten, but about one magnetic run in fifty ended in another state."}, "notes": ["A learned potential took the relaxation's first steps, and DFT finished it. No distortion of lower symmetry was looked for, except any that an order of spins or orbitals brings, so the crystal may be unstable against one.", "The hull is built from a list of measured and predicted phases of these elements, in the same method. Most of those were relaxed by a learned potential and then loosely by DFT, which in a few left the potential's cell as it was.", "A label such as O1 counts that element's sites, in the structure's order.", "Our list of phases has no other structure of this formula, so none was compared.", "Er is calculated as trivalent, with its 4f electrons held in the core, so their moment and levels are left out. Its PAW file is pslibrary's, regenerated with an added f projector that was set by agreement with VASP.", "The gap in r²SCAN is usually too narrow, but the 4f levels that are left out, above all Pr's and Tb's, can really lie inside a wide gap, and make the real one narrower still."], "values": {"formation_energy_eV_per_atom": -2.751, "energy_above_hull_meV_per_atom": 0, "band_gap_eV": 2.91, "gap_is_direct": false, "least_direct_gap_eV": 3.25, "density_g_per_cm3": 5.11, "volume_Å3_per_atom": 16.82, "magnetic_order_without_4f_moments": "none", "dimensions_of_bonding": 3, "is_polar": false, "nearest_neighbours_Å": {"Mo–O": 1.74, "Er–O": 2.25, "Er–Cl": 2.68}, "neighbours": {"Er": "6 O at 2.25 to 2.55 Å and 2 Cl at 2.68 and 2.74 Å [ErO₆Cl₂ triangular dodecahedron]", "Mo": "4 O (1 at 1.74, 1 at 1.75 and 2 at 1.79 Å) [MoO₄ tetrahedron, angles 100 to 112°]", "O1": "1 Mo at 1.74 Å and 1 Er at 2.29 Å", "O2": "1 Mo at 1.75 Å and 1 Er at 2.27 Å", "O3": "1 Mo at 1.79 Å and 2 Er at 2.25 and 2.55 Å", "Cl": "2 Er at 2.68 and 2.74 Å (106° apart)"}, "shortest_distances_of_other_pairs_Å": {"Er–Mo": 3.29, "Mo–Mo": 3.87, "Er–Er": 3.98}, "lowest_mixture_of_other_formulas": [{"formula": "Er2Mo3O12", "space_group": "C2/c", "share_of_atoms": 0.809, "formation_energy_eV_per_atom": -2.746, "structure_is_by_analogy": true}, {"formula": "ErCl3", "space_group": "C2/m", "share_of_atoms": 0.191, "formation_energy_eV_per_atom": -2.629}], "energy_above_that_mixture_meV_per_atom": -27}, "structure": {"cell": {"a": 10.157, "b": 7.162, "c": 6.785, "beta": 107.41}, "sites": [["Er", "4i", 0.2229, 0, 0.1105], ["Mo", "4i", 0.3626, 0, 0.7314], ["O", "4i", 0.2954, 0, 0.4636], ["O", "4i", 0.4569, 0, 0.1989], ["O", "8j", 0.2006, 0.309, 0.1534], ["Cl", "4i", 0.0093, 0, 0.7645]], "relaxed_in": "r²SCAN", "before_relaxation": {"source": "a calculated one from the Materials Project", "space_group": "C2/m", "cell": {"a": 10.249, "b": 7.273, "c": 6.894, "beta": 107.44}, "sites": [["Er", "4i", 0.2216, 0, 0.1125], ["Mo", "4i", 0.3622, 0, 0.7309], ["O", "4i", 0.2934, 0, 0.4628], ["O", "4i", 0.4558, 0, 0.2008], ["O", "8j", 0.2004, 0.3079, 0.1536], ["Cl", "4i", 0.0102, 0, 0.7679]]}}, "notes_on_the_results": {"notes": ["The formation energy is relative to hcp Er (with weak ferromagnetic 5d moments in r²SCAN; another order or stacking of that metal may lie slightly lower), bcc Mo, O₂ molecules and Cl₂ molecules.", "The relaxed crystal is itself among the listed phases, one from the Materials Project, and the Materials Project or the COD lists a sample in its space group.", "Formation energies here have false steps from one lanthanide to the next. In our tests against measurement, and relative to La₂O₃, the sesquioxides in plain r²SCAN are bound too weakly by 0.4 eV for each Pr, 0.25 for Nd and 0.1 for Sm, and too strongly for Tb to Tm. The steps are smaller in alloys. The energy above the hull mostly cancels these steps. These calculations overstate the lanthanides' contraction. In our r²SCAN tests against measured cells, insulators' volumes were typically 2% too large with Pr or Nd and 1 to 2% too small with Dy to Tm, against 0.5% too large with Y, La or Lu.", "No moments survive from a start with parallel spins.", "The band gap is indirect, from the zone-boundary point k = (0.5, 0.5, 0) to the zone-boundary point k = (0, 0, 0.5). The least direct gap lies at a point near k = (0.05, 0.05, 0.1). Here k is in the reciprocal axes of the conventional cell."]}, "run_times": {"relaxation_and_ground_state": ["The learned potential PET-OMat, first guess at the structure, which DFT may not use (14 atoms): 10 s on 4 vCPUs (Intel Xeon).", "Our DFT code, r²SCAN single point (14 atoms, 48 k-points, spin-polarised): 16 s on 4 vCPUs (AMD EPYC).", "Our DFT code, r²SCAN single point (14 atoms, 180 k-points): 7 s on 16 vCPUs (AMD EPYC).", "Our DFT code, r²SCAN relaxation (14 atoms, 48 k-points, 6 steps): 9 s on 16 vCPUs (AMD EPYC).", "Our DFT code, r²SCAN single point with band energies, 2 runs (14 atoms, 48 k-points): 7 s (bands at 60 k-points) and 9 s (bands at 107 k-points) on 16 vCPUs (AMD EPYC).", "Our DFT code, r²SCAN single point with band energies (14 atoms, 48 k-points, bands at 26 k-points): 11 s on 4 vCPUs (AMD EPYC).", "Together these used 11 vCPU-minutes."]}}